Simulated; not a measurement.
{"formula": "Y3O3Se", "space_group": "R-3", "property": "infrared spectrum", "method": {"name": "r²SCAN, from the harmonic vibrations at Γ and the Born charges", "program": "dft", "known_error": "In our tests of r²SCAN on 200 measured infrared and Raman lines of 41 crystals, half of the frequencies were within 1.6% and nine in ten within 7%, soft ones worst, but no intensity was compared with a measurement."}, "notes": ["By symmetry, the optical modes are 7Ag + 7Eg, seen in Raman spectra alone; and 6Au + 6Eu, seen in infrared spectra alone.", "Only a few kinds of bond are examined in naming a mode's motion, so it may also stretch others.", "The lines are at their harmonic, transverse frequencies. Stability away from Γ wasn't calculated. Intensities are areas, averaged over directions and for a mole of the formula as it's written. A relative one has the largest as 100, and is null where symmetry forbids the line. Brackets give the direction of the field that is absorbed. Only the main shares of the kinetic energy are given."], "structure": {"cell": {"a": 6.583, "c": 20.246}, "sites": [["Y", "18f", -0.0001, 0.3304, 0.4038], ["O", "18f", 0.0001, 0.3325, 0.6241], ["Se", "6c", 0, 0, 0.1667]], "relaxed_in": "r²SCAN", "starting_structure": "a calculated one from the Alexandria database"}, "values": {"infrared_active_lines": 12, "strongest_line_cm-1": 369, "its_intensity_km_per_mol": 3214, "total_intensity_km_per_mol": 6304, "highest_polar_longitudinal_frequency_cm-1": 554, "lines": [{"frequency_cm-1": 127, "symmetry": "Eg", "relative_intensity": null, "raman_active": true, "kinetic_energy": "Y 83%"}, {"frequency_cm-1": 138, "symmetry": "Eu (⊥ c)", "relative_intensity": 5, "raman_active": false, "kinetic_energy": "Y 54%, Se 44%"}, {"frequency_cm-1": 141, "symmetry": "Eg", "relative_intensity": null, "raman_active": true, "kinetic_energy": "Y 66%, Se 31%"}, {"frequency_cm-1": 160, "symmetry": "Eu (⊥ c)", "relative_intensity": 3, "raman_active": false, "kinetic_energy": "Y 63%, Se 35%"}, {"frequency_cm-1": 162, "symmetry": "Au (∥ c)", "relative_intensity": 2, "raman_active": false, "kinetic_energy": "Y 92%"}, {"frequency_cm-1": 165, "symmetry": "Eg", "relative_intensity": null, "raman_active": true, "kinetic_energy": "Se 51%, Y 48%"}, {"frequency_cm-1": 170, "symmetry": "Ag", "relative_intensity": null, "raman_active": true, "kinetic_energy": "Y 76%, Se 18%"}, {"frequency_cm-1": 176, "symmetry": "Ag", "relative_intensity": null, "raman_active": true, "kinetic_energy": "Se 74%, Y 22%"}, {"frequency_cm-1": 194, "symmetry": "Au (∥ c)", "relative_intensity": 8, "raman_active": false, "kinetic_energy": "Se 70%, Y 28%"}, {"frequency_cm-1": 204, "symmetry": "Ag", "relative_intensity": null, "raman_active": true, "kinetic_energy": "Y 93%"}, {"frequency_cm-1": 213, "symmetry": "Au (∥ c)", "relative_intensity": 0, "raman_active": false, "kinetic_energy": "Y 93%"}, {"frequency_cm-1": 232, "symmetry": "Eu (⊥ c)", "relative_intensity": 0, "raman_active": false, "kinetic_energy": "Y 96%"}, {"frequency_cm-1": 237, "symmetry": "Ag", "relative_intensity": null, "raman_active": true, "kinetic_energy": "Y 96%"}, {"frequency_cm-1": 240, "symmetry": "Eg", "relative_intensity": null, "raman_active": true, "kinetic_energy": "Y 96%"}, {"frequency_cm-1": 310, "symmetry": "Ag", "relative_intensity": null, "raman_active": true, "kinetic_energy": "O 89%", "motion": "stretches Y–O"}, {"frequency_cm-1": 321, "symmetry": "Au (∥ c)", "relative_intensity": 1, "raman_active": false, "kinetic_energy": "O 90%", "motion": "stretches Y–O"}, {"frequency_cm-1": 334, "symmetry": "Eg", "relative_intensity": null, "raman_active": true, "kinetic_energy": "O 98%", "motion": "stretches Y–O"}, {"frequency_cm-1": 342, "symmetry": "Eu (⊥ c)", "relative_intensity": 9, "raman_active": false, "kinetic_energy": "O 96%", "motion": "stretches Y–O"}, {"frequency_cm-1": 369, "symmetry": "Eu (⊥ c)", "relative_intensity": 100, "raman_active": false, "kinetic_energy": "O 87%", "motion": "stretches Y–O"}, {"frequency_cm-1": 395, "symmetry": "Au (∥ c)", "relative_intensity": 68, "raman_active": false, "kinetic_energy": "O 88%", "motion": "stretches Y–O"}, {"frequency_cm-1": 424, "symmetry": "Eg", "relative_intensity": null, "raman_active": true, "kinetic_energy": "O 96%", "motion": "stretches Y–O"}, {"frequency_cm-1": 447, "symmetry": "Au (∥ c)", "relative_intensity": 0, "raman_active": false, "kinetic_energy": "O 100%", "motion": "stretches Y–O"}, {"frequency_cm-1": 458, "symmetry": "Ag", "relative_intensity": null, "raman_active": true, "kinetic_energy": "O 98%", "motion": "stretches Y–O"}, {"frequency_cm-1": 463, "symmetry": "Ag", "relative_intensity": null, "raman_active": true, "kinetic_energy": "O 99%", "motion": "stretches Y–O"}, {"frequency_cm-1": 494, "symmetry": "Eu (⊥ c)", "relative_intensity": 0, "raman_active": false, "kinetic_energy": "O 98%", "motion": "stretches Y–O"}, {"frequency_cm-1": 500, "symmetry": "Eg", "relative_intensity": null, "raman_active": true, "kinetic_energy": "O 98%", "motion": "stretches Y–O"}]}, "ground_state": {"method": "r²SCAN", "program": "dft", "energy_above_hull_meV_per_atom": 34, "magnetic_order": "none"}, "notes_on_the_results": {"notes": ["The Born charges, as means over directions and each element's atoms, are 3.66 for Y, −2.93 for O and −2.20 for Se.", "The remaining notes are on the crystal's structure and ground state.", "At its size, the gap in r²SCAN is typically 20 to 40% too narrow, by our tests, and can be under half the real one."]}, "run_times": {"this_property": ["r²SCAN DFPT Γ-point phonons, permittivity and Born charges with their ground state (14 atoms, 100 k-points, further k-points of its own for the field's response): 45 s on 16 vCPUs (AMD EPYC)."]}}